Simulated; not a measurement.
{"material": "amorphous Ga₄₂Ge₃₀W₂₀In₈ oxide", "nominal_atomic_percent": {"Ga": 14.24, "Ge": 10.17, "In": 2.71, "O": 66.1, "W": 6.78}, "how_its_cells_were_made": "The learned potential PET-MAD-S 1.6 cooled 6 melts of about 102 atoms (starting temperature 3200 to 3600 K) at 70 to 79 K/ps, with its pressure corrected to DFT's, to 45% of their starting temperature, and then to 300 K in a few ps. VASP, in r²SCAN+rVV10 without spin, then relaxed each glass's atoms and volume at 0 K. Springs kept the hot anions from pairing. So fast a quench leaves more disorder than a real glass has, and the composition may really crystallise or unmix.", "cell": "Number 2 of 5. One cell's values scatter about the glass's.", "atoms_in_the_cell": {"Ga": 14, "Ge": 11, "In": 2, "O": 67, "W": 7}, "structure": {"method": "A learned potential's quench, last relaxed in r²SCAN+rVV10 by our DFT code.", "cubic_cell_side_angstrom": 11.534, "positions_angstrom": {"Ga": [[4.62, 6.29, 4.75], [6.24, 8.21, 11.51], [0.48, 3.22, 2.05], [3.21, 6.99, 7.25], [10.13, 3.71, 11.51], [5.25, 0.02, 10.62], [2.88, 1.98, 11.44], [3.68, 7.24, 1.59], [8.13, 1.45, 5.85], [1.02, 8.88, 0.04], [8.49, 8.04, 8.77], [1.06, 6.06, 0.36], [5.51, 9.03, 3.28], [7.47, 5.69, 10.77]], "Ge": [[7.0, 4.24, 4.51], [6.24, 8.45, 6.62], [2.06, 8.16, 4.46], [1.09, 0.94, 9.0], [3.87, 8.68, 10.1], [0.08, 6.75, 8.99], [11.37, 3.61, 8.64], [6.25, 6.04, 2.29], [5.76, 11.46, 7.45], [3.93, 0.04, 4.76], [2.81, 2.46, 3.24]], "In": [[11.2, 0.36, 0.39], [1.91, 9.55, 7.79]], "O": [[2.88, 3.95, 4.13], [0.59, 5.07, 9.2], [9.3, 0.02, 1.37], [5.5, 0.69, 8.97], [10.88, 11.39, 4.11], [7.68, 2.79, 7.34], [11.0, 0.18, 9.03], [7.32, 7.46, 10.07], [0.97, 2.42, 8.07], [3.41, 7.4, 3.58], [6.76, 0.3, 0.2], [0.07, 4.64, 0.78], [2.18, 11.53, 5.05], [10.14, 4.12, 7.44], [5.71, 4.91, 10.66], [4.11, 1.36, 3.55], [3.53, 3.26, 10.21], [8.67, 4.66, 0.03], [1.27, 1.34, 10.72], [4.59, 5.65, 1.92], [2.61, 8.57, 6.05], [7.67, 7.71, 7.19], [9.03, 9.84, 8.67], [6.76, 10.43, 2.82], [9.3, 9.82, 6.03], [1.25, 9.44, 3.63], [1.18, 1.83, 3.5], [7.36, 4.83, 2.9], [5.0, 7.25, 6.33], [5.29, 9.65, 10.51], [3.01, 5.83, 5.76], [7.61, 2.66, 4.62], [1.27, 7.46, 7.96], [1.84, 7.57, 1.22], [2.72, 5.41, 11.48], [6.04, 7.2, 3.66], [5.36, 4.63, 4.85], [9.95, 6.93, 8.61], [7.32, 0.08, 6.74], [1.14, 11.41, 1.83], [4.42, 7.22, 10.94], [6.99, 6.71, 0.87], [0.74, 4.44, 6.24], [0.34, 7.26, 10.68], [9.76, 0.89, 6.72], [2.38, 9.45, 10.5], [4.63, 0.56, 6.24], [0.89, 6.82, 4.56], [10.73, 2.29, 1.12], [7.69, 5.13, 8.85], [10.41, 2.92, 9.89], [5.0, 8.59, 1.53], [2.31, 11.45, 8.37], [11.18, 9.95, 11.42], [0.4, 4.38, 3.48], [7.91, 5.17, 5.83], [8.37, 0.3, 4.3], [9.07, 9.28, 3.23], [7.79, 9.29, 0.41], [3.63, 8.43, 8.41], [3.67, 5.66, 8.63], [0.04, 10.1, 7.04], [5.62, 9.72, 7.63], [2.39, 2.87, 1.52], [4.01, 0.66, 0.18], [4.2, 10.03, 4.05], [6.67, 9.25, 5.05]], "W": [[8.33, 10.09, 4.56], [8.35, 4.39, 7.41], [10.08, 10.87, 7.6], [0.96, 11.31, 3.61], [1.45, 5.05, 4.82], [7.72, 10.81, 1.28], [3.98, 5.01, 10.25]]}}, "density": {"method": "The volume that VASP's r²SCAN+rVV10 gave after the learned potential's quench.", "known_error": "It was 4% from the measured density (root mean square) in 45 oxide glasses and dense films.", "g_per_cm3": 4.72}, "thermal_conductivity": {"method": "Calculated by the harmonic theory of Allen and Feldman, in r²SCAN+rVV10 without spin, by our plane-wave PAW DFT code. That relaxed the cell's atoms again at its volume, to 0.003 eV/Å, and found its force constants by perturbation theory, at 500 eV and Γ. They were interpolated to 4×4×4 wavevectors, with the long-ranged forces of the Born charges. A mode's diffusivity sums its couplings to the others by the heat flux, and we gave that sum's delta function a Gaussian's standard deviation of 1 meV, which is four spacings of the lower half of the modes. The modes have Bose–Einstein statistics, and the structure is frozen at every temperature. Anharmonicity, the long free paths of sound waves, any electrons' heat and a film's interfaces are left out.", "known_error": "It usually reads low, and it failed its check on films. For about 55 bulk oxide glasses at room temperature, it gave a median 0.8 of the measured value, and 0.65 to 1.1 for eight in ten. About a quarter of those were measured as diffusivities, which we multiplied by our own heat capacities. For 19 oxide and nitride films the median was 0.8 too, but that range was 0.5 to 1.6, and it predicted the changes between one laboratory's films no better than assuming none. In–Zn and In–Ga–Zn oxides read 0.45 to 0.75, and no oxide of Hf or Zr could be checked. Other temperatures are nearly unchecked, and the cold values can be much lower still, as Si₃N₄'s was at 100 K.", "cautions": ["Some of these results are doubtful; see the notes after them."], "at_300_k_w_per_m_k": 0.522, "along_x_y_and_z_at_300_k_w_per_m_k": [0.475, 0.582, 0.51], "by_temperature_w_per_m_k": {"100 K": 0.32, "150 K": 0.405, "200 K": 0.458, "250 K": 0.495, "300 K": 0.522, "400 K": 0.559, "500 K": 0.581, "600 K": 0.594}, "notes_on_the_results": {"cautions": ["In this cell, some interpolated modes away from Γ are imaginary, and are left out."]}}, "dielectric_response": {"method": "Perturbation theory in r²SCAN+rVV10 by our DFT code, on a shifted 2×2×2 mesh, with the ions' part from the harmonic modes at Γ. One soft mode can dominate that part in a cell.", "known_error": "These weren't themselves checked against measurements. In 356 oxide cells both constants were a median 2% above those of a method in VASP, whose static constant erred by about 25% against measured oxides. That one was 1.6 to 1.8 times too high for five of nine films with much La or Zr, and only 0.4 to 0.6 of the four highest measured constants, those of Nb₂O₅, SrTa₂O₆, LaLuO₃ and a bismuth borate.", "electronic_dielectric_constant": 3.07, "static_dielectric_constant": 11.2, "mean_born_charges_e": {"Ga": 3.09, "Ge": 3.33, "In": 3.41, "O": -1.78, "W": 4.63}}, "notes_on_the_results": {"remarks": ["One melt gave no relaxation. The relaxation stalled."]}, "run_times": ["r²SCAN+rVV10 relaxation, perturbation theory with a field and Allen–Feldman sums in our DFT code (101 atoms): 775 s on 16 vCPUs (AMD EPYC)."]}